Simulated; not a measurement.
{"formula": "Sr2Au2In", "space_group": "P4/mbm", "property": "optical response and colour of a metal", "method": {"name": "r²SCAN", "program": "dft", "known_error": "In our tests on 21 metals, its reflectance near 633 nm missed the measured one by 4 percentage points in the median, but by 19 to 28 in copper, TiN and AuAl₂, and in an earlier test by 38 in VN."}, "notes": ["The spectrum is that of independent particles, without local fields or spin–orbit coupling. The free electrons' damping isn't calculated, but taken as 0.1 eV. The transitions between bands are smeared by 0.1 eV, and their lifetimes, which would smooth peaks and dips, are left out.", "A reflectance is a flat surface's at normal incidence, and the colour is that of its mirror reflection in daylight. They and ε are means over polarisations. The film is free-standing and has that mean ε, and the sunlight is AM1.5G. The sphere is far smaller than the wavelength, and a value for a range is a mean over photon energy. The dip is the lowest clear local minimum from 390 to 750 nm, and its place is only rough.", "r²SCAN puts the filled d bands of Au too high, so any transitions from them begin too low, in a true metal by some tenths of an eV.", "The lowest plasmon is taken as the first energy at which ε₁ rises through zero with an ε₂ under 2, or under 5 if that zero is sharp. The strongest peak of energy loss can lie far higher. Over 8 eV ε₁ often grazes zero, so the plasmon can be many eV wide, and another zero could have counted. Its energy hasn't been tested against measurement."], "values": {"unscreened_plasma_energy_of_free_electrons_eV": 4.48, "least_unscreened_plasma_energy_over_polarisations_eV": 4.16, "polarisation_of_plasmon_and_onset": "across c", "lowest_plasmon_eV": 9.14, "interband_onset_eV": null, "reflectance_percent": {"450 nm": 52, "550 nm": 52, "633 nm": 52, "650 nm": 52}, "permittivity_at_633_nm": {"ε1": -3.6, "ε2": 13}, "dip_in_reflectance": {"wavelength_nm": 520, "reflectance_percent": 50}, "interband_ε2": {"0.5 eV": 51, "0.75 eV": 30, "1 eV": 23, "1.25 eV": 16, "1.5 eV": 11, "2 eV": 13, "3 eV": 5.2, "5 eV": 4.9}, "plasmonic_quality_−ε1/ε2_at_633_nm": 0.28, "colour_CIELAB": {"L*": 77, "a*": 1, "b*": 0, "C*": 2}, "sunlight_absorbed_by_an_opaque_piece_percent": 37, "daylight_through_a_10_nm_film_percent": 36, "width_of_hyperbolic_range_eV": 0.0, "absorption_of_a_small_sphere_in_water_um2_per_um3": {"400 to 700 nm": 29, "700 to 1350 nm": 8.4}, "mean_interband_ε2_from_800_to_2500_nm": 24}, "structure": {"cell": {"a": 8.167, "c": 4.172}, "sites": [["Sr", "4g", 0.1761, 0.6761, 0], ["Au", "4h", 0.3754, 0.8754, 0.5], ["In", "2b", 0, 0, 0.5]], "relaxed_in": "r²SCAN", "starting_structure": "a calculated one from the Alexandria database"}, "ground_state": {"method": "r²SCAN", "program": "dft", "energy_above_hull_meV_per_atom": 42, "magnetic_order": "none"}, "notes_on_the_results": {"notes": ["The free electrons' plasma energy is 4.48 eV (4.6 across c and 4.2 along c). The plasmon is given for light polarised across c, where the crystal conducts best. With the transitions between bands, the lowest plasmon lies at 9.14 eV, where that polarisation's ε₁ rises through zero and ε₂, with the free electrons' part, is 1.1.", "Up to 8 eV, the mean ε₂ of the transitions between bands has a local peak of 6.0 at 4.2 eV. For light polarised across c, the ε₂ of the transitions between bands is already over 1 at 0.3 eV, the lowest energy that is looked at, so no onset is given. A clear window, in which it stays under 1 just above the plasmon, is looked for only where the plasmon lies under 5 eV.", "At 633 nm, by axis, ε is −4.3 + 17i across c and −2.1 + 5.7i along c. Depending on the polarisation, it reflects 56% across c and 43% along c, a contrast of 13 points.", "The absorption of a small sphere of it in water has no strong, clear peak between 0.5 and 5 eV, but rises to 98 μm² per μm³ by 5 eV. The sphere's plasmon needs ε₁ near −3.5 and a small ε₂.", "From 2.60 eV to 4.88 eV, ε₁ is negative for one polarisation and positive for another, and that is the widest of several such stretches. But to count as hyperbolic it has to be larger in size than ε₂ in both, and no such range is 0.05 eV wide. Within that stretch it comes nearest at 3.40 eV, where ε is −2.7 + 5.2i across c and 2.3 + 4.8i along c."]}, "run_times": {"this_property": ["r²SCAN single point with independent-particle optics (10 atoms, 216 k-points, 170 bands, k·p interpolation between the k-points): 1.9 min on 4 vCPUs (AMD EPYC)."]}}